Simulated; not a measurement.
{"formula": "K4NpF10", "space_group": "I4/m", "property": "relaxed structure and formation energy", "method": {"name": "r²SCAN", "program": "dft", "known_error": "On compounds of Pa to Cm in our tests, with or without rVV10, it missed over 50 measured formation enthalpies by 0.07 to 0.08 eV per atom and 147 volumes by 2.2% on average."}, "notes": ["A learned potential took the relaxation's first steps, and DFT finished it. No distortion of lower symmetry was looked for, except any that an order of spins or orbitals brings, so the crystal may be unstable against one.", "The values with spin–orbit coupling rest on a further run, with no atom moved and the spins started along c. All the others leave it out. With Pa to Cm we haven't tested the coupling's effect on the formation energy against measurement, and it can differ much between functionals and between programs.", "The hull is built from a list of measured and predicted phases of these elements, in the same method. Most of those were relaxed by a learned potential and then loosely by DFT, which in a few left the potential's cell as it was.", "In our tests the cohesive energies of Th to Cm missed by up to 1 eV per atom.", "The states at the Fermi level are averaged over about 0.1 eV.", "A label such as F1 counts that element's sites, in the structure's order.", "The formation energy is relative to bcc K, α-Np and F₂ molecules.", "Our list of phases has no other structure of this formula, so none was compared.", "A partly filled 5f shell has several states in r²SCAN, and a calculation can end in one that is up to 0.1 eV per atom above the lowest, with another gap and another ranking of the magnetic orders.", "The moments on neptunium are the spins alone, without the orbital moment, which opposes the spin and is usually as large or larger. The real moments on neptunium, and their order, may be quite different, or they may vanish.", "Neptunium has no stable isotope, so this crystal is radioactive.", "r²SCAN can give a metal moments that are too large, or that the real one lacks, and can choose the wrong order."], "caution": "Some of these results are doubtful; see the notes after them.", "structure": {"cell": {"a": 9.451, "c": 5.917}, "sites": [["K", "8h", 0.1942, 0.404, 0], ["Np", "2a", 0, 0, 0], ["F", "4d", 0, 0.5, 0.25], ["F", "16i", 0.0898, 0.1615, 0.2088]], "relaxed_in": "r²SCAN", "before_relaxation": {"source": "a calculated one from the Alexandria database", "space_group": "I4/m", "cell": {"a": 9.583, "c": 6.112}, "sites": [["K", "8h", 0.1904, 0.4081, 0], ["Np", "2a", 0, 0, 0], ["F", "4d", 0, 0.5, 0.25], ["F", "16i", 0.0937, 0.1574, 0.2036]]}}, "values": {"formation_energy_eV_per_atom": -3.131, "energy_above_hull_meV_per_atom": 19, "cohesive_energy_eV_per_atom": 4.23, "band_gap_eV": 0.0, "states_at_fermi_level_per_eV_per_atom": 0.48, "unenhanced_sommerfeld_coefficient_mJ_per_K2_per_mol_of_atoms": 1.13, "density_g_per_cm3": 3.67, "volume_Å3_per_atom": 17.62, "magnetic_order": "ferromagnetic", "kind_of_order_is_decided_in_this_method": false, "net_moment_μB_per_formula_unit": 1.0, "formation_energy_with_spin_orbit_eV_per_atom": -3.149, "band_gap_with_spin_orbit_eV": 0.0, "states_at_fermi_level_with_spin_orbit_per_eV_per_atom": 0.49, "dimensions_of_bonding": 3, "is_polar": false, "nearest_neighbours_Å": {"Np–F": 2.14, "K–F": 2.53}, "neighbours": {"K": "8 F at 2.53 to 2.81 Å [distorted KF₈ cube]", "Np": "8 F at 2.14 Å [NpF₈ cube]", "F1": "4 K at 2.53 Å", "F2": "1 Np at 2.14 Å and 3 K (1 at 2.74, 1 at 2.78 and 1 at 2.81 Å)"}, "lowest_mixture_of_other_formulas": [{"formula": "K2NpF8", "space_group": "Pnma", "share_of_atoms": 0.733, "formation_energy_eV_per_atom": -3.23, "structure_is_by_analogy": true}, {"formula": "KF", "space_group": "Fm-3m", "share_of_atoms": 0.267, "formation_energy_eV_per_atom": -2.929, "structure_is_from": "the Materials Project"}], "energy_above_that_mixture_meV_per_atom": 19}, "notes_on_the_results": {"notes": ["The magnetic order is undecided, since the lowest states are too close to rank with confidence.", "Any gap is under 0.05 eV. Its Fermi level lies less than 0.1 eV below a gap of about 0.3 eV, with 1 hole between them for every 15 atoms. r²SCAN puts the filled 5f levels of neptunium too high and the empty ones too low, which can close a gap, and then makes its magnetic order unreliable. Such salts are usually insulators, so the real crystal may well have a gap."]}, "run_times": {"relaxation_and_ground_state": ["The learned potential PET-OMat, first guess at the structure, which DFT may not use (15 atoms): 11 s on 4 vCPUs (Intel Xeon).", "r²SCAN single point, 8 runs (15 atoms): from 19 s (81 k-points, light settings) to 2.6 min (96 k-points, spin-polarised, light settings) on 4 vCPUs (Intel Xeon), summing to 11 min.", "r²SCAN single point, 27 runs (spin-polarised): from 14 s (30 atoms, 45 k-points, light settings) to 30 min (30 atoms, 96 k-points, light settings) on 16 vCPUs, summing to 82 min.", "r²SCAN relaxation, 3 runs (15 atoms, spin-polarised): from 3.2 min (160 k-points, 9 steps) to 10 min (160 k-points, 16 steps) on 16 vCPUs (Intel Xeon), summing to 24 min.", "r²SCAN relaxation (30 atoms, 80 k-points, spin-polarised, 6 steps): 19 min on 32 vCPUs (AMD EPYC).", "r²SCAN relaxation, with its SCF unconverged (30 atoms, 80 k-points, spin-polarised): 18 min on 16 vCPUs (Intel Xeon).", "r²SCAN single point with band energies, 2 runs (15 atoms, 360 k-points, spin-polarised): 53 s (bands at 216 k-points) and 98 s (bands at 18 k-points) on 16 vCPUs.", "r²SCAN single point with density of states (15 atoms, 75 k-points, 600-point k-mesh for the density of states, spin-polarised): 65 s on 16 vCPUs (Intel Xeon).", "r²SCAN+SOC single point with density of states (15 atoms, 75 k-points, 600-point k-mesh for the density of states): 7.2 min on 16 vCPUs (Intel Xeon).", "Together these used 47 vCPU-hours."]}}